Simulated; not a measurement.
{"formula": "LuFeO3", "space_group": "Pnma", "property": "relaxed structure and ground state", "method": {"name": "vdW-DF-cx", "program": "VASP 6.6.1", "in_general": "The crystal is relaxed with density functional theory in VASP, a plane-wave PAW code, using vdW-DF-cx, a nonlocal van der Waals functional, with spin. DFT starts from a learned potential's guess (PET-MAD or PET-OMat) where that lies near the starting structure, and from the starting structure too where the guess goes far. A few collinear magnetic orders are tried wherever a moment survives, and the relaxation keeps the starting symmetry unless such an order lowers it. All this is at 0 K, for perfectly ordered crystals, without zero-point energy, spin–orbit coupling or a Hubbard U. VASP gives the energies, forces and stresses, and our own optimiser moves the atoms and the cell, with the stress corrected for the finite cutoff.", "caveats": ["This functional's exchange is a GGA's, which makes a magnetic insulator's gap far too narrow, or closes it. In our test rev-vdW-DF2 gave NiCl₂ 1.0 eV, where HSE06 gave 4.2."]}, "notes": ["This functional's exchange is a GGA's, which makes a magnetic insulator's gap far too narrow, or closes it. In our test rev-vdW-DF2 gave NiCl₂ 1.0 eV, where HSE06 gave 4.2."], "structure": {"cell": {"a": 5.575, "b": 7.502, "c": 5.153}, "sites": [["Lu", "4c", 0.0773, 0.25, 0.4761], ["Fe", "4a", 0, 0, 0], ["O", "4c", 0.4548, 0.25, 0.6233], ["O", "8d", 0.1912, 0.5619, 0.6875]], "relaxed_in": "vdW-DF-cx", "starting_structure": "a measured one from the Crystallography Open Database", "before_relaxation": {"space_group": "Pnma", "cell": {"a": 5.547, "b": 7.565, "c": 5.213}, "sites": [["Lu", "4c", 0.0715, 0.25, 0.48], ["Fe", "4a", 0, 0, 0], ["O", "4c", 0.4539, 0.25, 0.6199], ["O", "8d", 0.1929, 0.5621, 0.6893]]}}, "values": {"volume_Å3_per_atom": 10.77, "density_g_per_cm3": 8.59, "formation_energy_eV_per_atom": -2.525, "band_gap_eV": 0.49, "least_direct_gap_eV": 0.49, "magnetic_order": "antiferromagnetic", "net_spin_moment_μB_per_formula_unit": 0.0, "largest_atomic_spin_moment_μB": 3.48}, "measured": ["Measured at an unlisted temperature: a = 5.547 Å, b = 7.565 Å and c = 5.213 Å (Marezio et al., Acta Crystallographica B 26, 2008, 1970; COD 2107090). The relaxed volume is 1.5% smaller. In the measured cell, the relaxed fractional coordinates put every atom within 0.04 Å of its measured place."], "notes_on_the_results": {"notes": ["Relaxed LuFeO₃: space group Pnma, 20 atoms in the primitive cell, 10.77 Å³ per atom, 8.59 g/cm³", "Neighbours: Lu has 8 O at 2.17 to 2.66 Å [1 more O at 3.16 Å]. Fe has 6 O (2 at 1.99, 2 at 2.00 and 2 at 2.03 Å) [FeO₆ octahedron]. O1 has 2 Fe at 2.00 Å and 2 Lu at 2.17 and 2.24 Å. O2 has 2 Fe at 1.99 and 2.03 Å and 3 Lu (1 at 2.22, 1 at 2.42 and 1 at 2.66 Å). The shortest Lu–Fe distance is 3.01 Å, Lu–Lu 3.63 Å and Fe–Fe 3.75 Å.", "Formation energy: −2.525 eV per atom, from hcp Lu (space group P6_3/mmc), ferromagnetic bcc Fe (space group Im-3m) and O₂ molecules.", "Magnetism: antiferromagnetic, with no net moment. Spins are opposed in all of the Fe–Fe pairs at 3.75 Å and in all at 3.80 Å. The spins form alternating (110) layers, 2.2 Å apart. The pairs that O bridges at over 140° are Fe–O–Fe at 3.80 Å (142°), all opposed. The moments within atomic spheres, whose radii are about 0.4 of each atom's shortest bond and so grow with it, are Fe ±3.48 μB.", "This is the lowest state found from 30 collinear starts. On one structure close to the final one, rougher runs with fewer k-points give the states these energies in meV per Fe, by the share of Fe–Fe pairs that are opposed: this order (all at 3.75 Å and all at 3.80 Å), −208; none at 3.75 Å and all at 3.80 Å, −122; half at 3.75 Å and half at 3.80 Å, −63; none at 3.75 Å and half at 3.80 Å, −48; parallel, 0. With each relaxed and with the full k-points, this state lies 135 meV per Fe below parallel spins. The list leaves out further states, from −38 up. In the list, the states at −122, −63, −48 and 0 are metals.", "Band gap (vdW-DF-cx): 0.49 eV, direct, at the zone-boundary point k = (0, 0.5, 0.5). Here k is in the reciprocal axes of the conventional cell."]}, "run_times": {"this_calculation": ["VASP, vdW-DF-cx single point, 41 runs: from 84 s (20 atoms, 24 k-points, spin-polarised, light settings) to 2.2 h (40 atoms, 36 k-points, spin-polarised, light settings) on 32 vCPUs, summing to 8.7 h.", "The learned potential PET-OMat, finite-difference Hessian to precondition DFT's relaxation, 6 runs: from 9 s to 12 s (both of those: 20 atoms) on 4 vCPUs, summing to 62 s.", "VASP, vdW-DF-cx relaxation, 6 runs (spin-polarised): from 9.9 min (20 atoms, 54 k-points, 5 steps) to 3.0 h (40 atoms, 48 k-points, 11 steps) on 32 vCPUs, summing to 6.5 h.", "VASP, vdW-DF-cx single point with band energies (20 atoms, 96 k-points, bands at 232 k-points, spin-polarised): 38 min on 32 vCPUs (AMD EPYC).", "Together these used 504 vCPU-hours."]}}